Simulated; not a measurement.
{"formula": "TaNi4Au", "space_group": "F-43m", "property": "Mössbauer parameters", "of": {"nucleus": "197Au"}, "method": {"name": "r²SCAN", "program": "dft", "known_error": "In our tests on ten salts, and no alloy, its splittings missed the measured ones by 0.4 mm/s on average, and by as much where they were small."}, "notes": ["The parameters are for atoms at rest. They are calculated with harder PAW data than usual. Velocities are for the γ ray of 77.3 keV.", "The line was fitted to shifts from −1.47 to +2.45 mm/s, so one outside that range may be further off.", "The values leave out spin–orbit coupling."], "structure": {"cell": {"a": 6.669}, "sites": [["Ta", "4a", 0, 0, 0], ["Ni", "16e", 0.6251, 0.6251, 0.6251], ["Au", "4c", 0.25, 0.25, 0.25]], "relaxed_in": "r²SCAN", "starting_structure": "a calculated one from the Alexandria database"}, "values": {"sites": {"Au": {"isomer_shift_mm_per_s": null, "quadrupole_splitting_mm_per_s": 0}}}, "ground_state": {"method": "r²SCAN", "program": "dft", "energy_above_hull_meV_per_atom": 0, "magnetic_order": "none"}, "notes_on_the_results": {"notes": ["At Au the isomer shift comes out as +2.56 mm/s.", "By Löwdin's projections, Au's d orbitals hold 9.57 electrons. These counts move charge from anions to cations, so they compare only between sites with like neighbours, and to about 0.03 electron.", "The isomer shift is against a source in Pt, from the density at the nucleus by a straight line that is fitted to the measured shifts of 12 sites. It misses those by nearly a fifth of their range, so the shift isn't given as a value."]}, "run_times": {"this_property": ["r²SCAN single point with electric field gradients, 2 runs (6 atoms, 800 eV cutoff): 46 s (14×14×14 k-mesh) and 66 s (17×17×17 k-mesh) on 4 vCPUs (AMD EPYC).", "r²SCAN single point (6 atoms, 11×11×11 k-mesh): 12 s on 4 vCPUs (AMD EPYC).", "Together these used 8.3 vCPU-minutes."]}}